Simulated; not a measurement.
{"formula": "V5Mn", "space_group": "Cmmm", "property": "Bader charges", "method": {"name": "r²SCAN, with Bader's analysis of the density", "program": "our DFT code", "known_error": "In our tests on over 100 crystals, our DFT code's and VASP's mean charges of an element differed by 0.01 e in the median, and by about 0.3 e at most, in perchlorates, where our DFT code's match a calculation with all the electrons."}, "notes": ["Sites are numbered by element in the order of the structure's list, and are given only where an element's atoms differ by 0.05 e or more.", "A Bader charge is not an oxidation state: in a salt it's usually smaller, and in an alloy it also counts how the atoms share the space.", "Our own script averages the atoms' charges, and gives any maximum of the density on a bond between two like atoms of a non-metal or metalloid to those atoms.", "Electrons between the atoms, as in an electride, count as an atom's unless the density has a maximum there.", "The remaining notes are on the crystal's structure and ground state.", "r²SCAN can give a metal moments that are too large, or that the real one lacks, and can choose the wrong order."], "structure": {"cell": {"a": 4.211, "b": 12.559, "c": 2.96}, "sites": [["V", "2a", 0, 0, 0], ["V", "4i", 0, 0.3341, 0], ["V", "4j", 0, 0.169, 0.5], ["Mn", "2c", 0.5, 0, 0.5]], "relaxed_in": "r²SCAN", "starting_structure": "a calculated one from the Alexandria database"}, "values": {"mean_charges_e": {"V": 0.17, "Mn": -0.85}, "charges_of_unlike_sites_e": {"V1": 0.34, "V2": 0.19, "V3": 0.07}, "mean_basin_volumes_Å3": {"V": 12.6, "Mn": 15.4}}, "ground_state": {"method": "r²SCAN", "program": "our DFT code", "energy_above_hull_meV_per_atom": 14, "magnetic_order": "antiferromagnetic"}, "run_times": {"this_property": ["Our DFT code, r²SCAN single point with Bader charges (12 atoms, 528 k-points, spin-polarised): 40 s on 16 vCPUs (AMD EPYC)."]}}